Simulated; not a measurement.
{"formula": "Sc3PdPt2In3", "space_group": "P-62m", "property": "orbital make-up of the electronic states", "method": {"name": "r²SCAN, with Löwdin's projections of the states", "program": "our DFT code", "known_error": "In our tests on 61 crystals, our DFT code and VASP agreed within 0.05 eV on a centre and 1 point on a share nine times in ten, but another choice of orbitals often changes a share by 10 to 60% of itself, and typically moves a centre by 0.1 eV, or by 0.3 for an early metal's d and 0.7 for a metal's p."}, "notes": ["Our DFT code projects the states on free atoms' orbitals, made orthogonal by Löwdin's method, and our own script averages over energy, so counts and shares are approximate.", "A shell's centre is the mean energy of the middle 80% of its filled states, over all its element's atoms, and its marks are the means around their 10% and 90% points. Its count includes its share of the bonds, so a formally empty shell has one too.", "Energies are from the Fermi level, and states are counted down to −12 eV, or −17 for Sc 3d, In 5s and In 5p. A shell may have gaps between its marks, so its centre is a mean and needn't be a level. Weight in a distant band can pull a mark far out, and the centre too.", "Densities of states are of both spins, and are converged to about 5%, except beside narrow peaks and in dips. Those at the Fermi level are averaged over about 0.1 eV, so beside a steep edge they take in its tail.", "The rest of the states lies in shells that aren't named, such as most elements' outer s, or in no orbital, as between the atoms. Most metals' empty p shells aren't projected on, so their neighbours' counts and shares take in part of that weight.", "The d shell of Sc is wide enough to take in part of the neighbours' states, so its weight in the filled states and at the Fermi level can be too high.", "These states are calculated without spin–orbit coupling, which would split In 5p and Pt 5d."], "structure": {"cell": {"a": 7.616, "c": 3.453}, "sites": [["Sc", "3f", 0.403, 0, 0], ["Pd", "1a", 0, 0, 0], ["Pt", "2d", "1/3", "2/3", 0.5], ["In", "3g", 0.7285, 0, 0.5]], "relaxed_in": "r²SCAN", "starting_structure": "a calculated one from the Open Quantum Materials Database"}, "values": {"filled_shells": {"Sc 3d": {"electrons_per_atom": 1.8, "centre_eV": -2.15, "lower_mark_eV": -5.2, "upper_mark_eV": -0.2}, "Pd 4d": {"electrons_per_atom": 9.3, "centre_eV": -3.47, "lower_mark_eV": -4.7, "upper_mark_eV": -2.2}, "Pt 5d": {"electrons_per_atom": 9.0, "centre_eV": -3.44, "lower_mark_eV": -4.4, "upper_mark_eV": -2.2}, "In 5s": {"electrons_per_atom": 1.2, "centre_eV": -6.05, "lower_mark_eV": -8.1, "upper_mark_eV": -1.8}, "In 5p": {"electrons_per_atom": 2.4, "centre_eV": -2.75, "lower_mark_eV": -6.1, "upper_mark_eV": -0.4}}, "states_at_the_fermi_level_per_eV_per_atom": 0.64, "mean_states_per_eV_per_atom_in_ranges_from_the_fermi_level": {"−1.5 to 0 eV": 0.57, "−0.3 to 0 eV": 0.62, "0 to 0.3 eV": 0.47, "0 to 1.5 eV": 0.47}, "shares_at_the_fermi_level_percent": {"Sc 3d": 48, "In 5p": 31, "Pt 5d": 6, "Pd 4d": 3, "In 5s": 1, "the rest": 11}, "states_at_the_fermi_level_per_eV_per_atom_of_its_element": {"Sc 3d": 0.92, "Pd 4d": 0.17, "Pt 5d": 0.16, "In 5s": 0.027, "In 5p": 0.58}}, "ground_state": {"method": "r²SCAN", "program": "our DFT code", "energy_above_hull_meV_per_atom": 0, "magnetic_order": "none"}, "notes_on_the_results": {"notes": ["Within 1.5 eV of the Fermi level the density of states, per eV and atom and averaged over about 0.1 eV, is highest (0.93) at +1.40 eV. Within 1.5 eV of the Fermi level it is lowest (0.21) at +0.70 eV."]}, "run_times": {"this_property": ["Our DFT code, r²SCAN single point with density of states (9 atoms, 360 k-points, 1,900-point k-mesh for the density of states): 28 s on 16 vCPUs (AMD EPYC)."]}}